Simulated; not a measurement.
{"what": "Modifying a surface, as before an etch: added HCl, on AlN(10-10), with one NH₂ on each top Al and one H on each top N", "coverage": "8 HCl molecules in the cell, which is 8.6 per nm², or 4/3 for each (1×1) cell of the unreconstructed face", "series": "The coverage changes, through 1, 2, 4, 6 and 8 in the cell.", "method": "Plane-wave PAW DFT in our DFT code, with a smooth cutoff centred on 570 eV, a Γ-centred 2×2 mesh, a dipole correction, and Gaussian smearing of 0.02 eV, extrapolated to zero. Slabs and gases were relaxed in r²SCAN+rVV10. RPBE, rev-vdW-DF2 and HSE06 are single points on the r²SCAN+rVV10 structures and lattice, and of those only rev-vdW-DF2 has dispersion. The cell keeps the untreated lattice, so a modified layer can be strained. Energies have no zero-point, thermal or spin–orbit terms, and none is a barrier. Each slab's energy had a search for lower electronic states, spin-polarised ones included (a lighter one in HSE06). Each gas is the lowest of a few shapes, in each functional's own lowest spin, which needn't be the measured ground state.", "starting_surface": "Al₄₈H₃₆N₆₀, over 92.6 Å². The slab was cut from the bulk crystal, with 4 bilayers and the same ending on its back. That and the lowest 2 bilayers are held. The best arrangements from annealing with the learned potential PET-MAD-S were at most 0.01 eV lower in DFT.", "search": "Basin hopping with short anneals, on the learned potentials PET-MAD-XS and PET-MAD-S (1.6), which have no spin, tried 17,882 structures, with the added atoms on the surface, in its bonds and beneath it. The lowest structures on like materials, at a neighbouring coverage (after a further search) and with other added elements were also tried here, first on a learned potential. The structure shown was missed by this coverage's own search, and made from the lowest with another element in the added one's place. The surface's own atoms could move, but none was added or lost. A structure didn't count if a molecule had come off (but for a hydride that hydrogen bonds hold), if two like added atoms had bonded, if one lay among the held atoms, or if it stood over 6 Å above the starting top. DFT calculated 17 of them and relaxed 13, with PET-MAD-S choosing the optimiser's steps. The lowest in this cell needn't be the real surface's form, nor one that it can reach.", "known_errors": "This surface's values haven't been checked against measurements. On elemental metals, r²SCAN+rVV10 overbound 14 measured adatoms by a mean 12% of their bonds (0.41 eV), and RPBE erred by 5%. Against nine measured enthalpies of reactions among main-group gases, the bare electronic energies were off by a mean 2% (0.16 eV) in r²SCAN+rVV10, 8% in RPBE, 5% in rev-vdW-DF2 and 2% in HSE06. Against four of tungsten's fluorides, which also lack spin–orbit coupling, r²SCAN+rVV10 overbound by a mean 7% (0.9 eV). Removal energies haven't been checked against measurements, and aren't etch rates. They can jump by several eV between coverages, with how well the hole heals. Of about 1,600 whose remaining atoms another calculation also reached, a fifth were over 10% lower with the rest in its lowest known form. RPBE's removal energies can be far below the others'. In one test each on Si, TiN and HfO₂, relaxing the slabs in RPBE at its own volume raised them by 1, 5 and 19% (up to 0.65 eV), which closed under a fifth of that difference. A second search, twice as hard and from another seed, ended over 0.05 eV a cell above or below the first in 3 of 78 plain overlayers, and in 33 of 76 rebuilt layers. Those 33 differed by a median 3% of the mean reaction energy (0.04 eV), and four by over 10%. On the same structures and one k-point, VASP differed from our DFT code by a mean 0.7% in both 173 reaction energies (0.01 eV) and 100 removal energies (0.03 eV). Lower structures can still have been missed. A rebuilt layer's shift of levels depends on the structure that its search ended in, which all the methods share. In 76 such layers a second search moved it by a mean 22% (0.24 eV) in r²SCAN+rVV10, and by up to 2 eV, with a change of sign. It moved 78 plain overlayers' shifts by a mean 4%, and seven of those by 0.05 to 0.5 eV.", "lowest_structure_in_r²SCAN+rVV10": "Back bonds broken in the cell: 6 (2 of them to the starting surface's bridging OH, NHₓ or F). Added atoms that lie beneath a neighbour, other than H on N, O or a halogen: 4. Atoms other than H, N, O, S and halogens that lie over 1.2 Å from the starting places that they best match: 2 Al (up to 4.7 Å; 2 lifted by over 1.5 Å, and at most 3.6). Still whole: 0 of the 8 HCl. New bonds to the starting surface's terminal groups aren't counted, though those can take part. Formed, and still on the surface: 4 NH₃ (4 bonded to an atom of the surface).", "reaction_energies_eV (negative is downhill)": [{"reaction": "HCl(g) → HCl(surface, split or whole)", "mean_from_the_starting_surface": {"r²SCAN+rVV10": -1.49, "RPBE": -0.94, "rev-vdW-DF2": -1.36, "HSE06": -1.25}, "methods_on_its_sign": "they agree", "mean_from_6_to_8_in_the_cell": {"r²SCAN+rVV10": -1.55, "RPBE": -0.6, "rev-vdW-DF2": -1.27, "HSE06": -1.17}}], "taking_off_an_atom": {"about": "The energy to take one atom of the surface into the gas, alone or with ligands from within 5 Å. PET-MAD-S ranked up to 12 unlike atoms that have enough within that reach, mostly with only their own and the nearest others, and DFT relaxed what the easiest of those left behind. That had no further search, so each value is an upper bound on its reaction's energy in this cell. A lone atom was taken from a modified site. Bonds and moves are net changes, since a like atom can drop into the hole. Only these products were tried.", "from_this_surface": [{"leaves_as": "AlCl₃(g)", "its_unpaired_electrons_in_r²SCAN+rVV10": 0, "energy_eV": {"r²SCAN+rVV10": 3.92, "RPBE": 1.46, "rev-vdW-DF2": 3.5, "HSE06": 2.87}, "methods_on_the_sign": "they agree", "bonds_cut": {"Al–N": 3}, "its_ligands": "It had 3 of its 3 ligands already.", "atoms_tried": 1, "largest_move_of_the_rest_Å": 3.13}, {"leaves_as": "NH₃(g)", "its_unpaired_electrons_in_r²SCAN+rVV10": 0, "energy_eV": {"r²SCAN+rVV10": 1.38, "RPBE": 0.6, "rev-vdW-DF2": 1.24, "HSE06": 1.06}, "methods_on_the_sign": "they agree", "bonds_cut": {"Al–N": 1}, "its_ligands": "It had 3 of its 3 ligands already.", "atoms_tried": 2, "largest_move_of_the_rest_Å": 0.71, "with_the_rest_in_its_lowest_known_form": {"about": "Another calculation reached a lower structure of the remaining atoms, by taking NH₃ off the surface with added HCl (8 in the cell), in another structure of that surface. Getting there from this one may take several hops, which weren't calculated.", "energy_eV": {"r²SCAN+rVV10": 1.12, "RPBE": -0.68, "rev-vdW-DF2": 0.62, "HSE06": 0.33}}}]}, "the_modified_layer": {"about": "All in r²SCAN+rVV10, as means over each group. For the surface's own atoms, two numbers are the values before and after the modification. Bonds are judged by distance. A back bond joins two of the starting surface's atoms, other than H and terminal groups, and counts as broken once it's 25% longer or another atom has gone into it. ICOHP (more negative for a stronger covalent bond, and not a bond energy) and the bond order ICOBI come from our DFT code's own, still provisional projection, and compare only between bonds of the same elements. Bader's charges are left out where their basins are in doubt. Löwdin's depend on the projection, and show only trends.", "added_atoms": [{"atoms": "4 Cl, bonded to 1 Al", "height_over_those_Å": 2.04, "Bader_charge_e": -0.83, "Löwdin_charge_e": -0.4, "Cl–Al": {"length_Å": 2.287, "range_Å": [2.16, 2.41], "ICOHP_eV": -5.63, "ICOBI": 0.64}}, {"atoms": "4 Cl, bonded to 1 Al, with at least one of those over 0.6 Å above it", "height_over_those_Å": -0.82, "Bader_charge_e": -0.82, "Löwdin_charge_e": -0.42, "Cl–Al": {"length_Å": 2.303, "ICOHP_eV": -5.18, "ICOBI": 0.55}}, {"atoms": "8 H, bonded to 1 N", "height_over_those_Å": 0.54, "Bader_charge_e": 0.41, "Löwdin_charge_e": 0.32, "H–N": {"length_Å": 1.024, "ICOHP_eV": -8.85, "ICOBI": 0.82}}], "lowest_and_highest_added_atom_over_the_starting_top_Å": [-3.02, 3.21], "mean_distance_to_the_nearest_like_added_atom_Å": {"Cl": 3.38, "H": 2.55}, "the_surface's_atoms": [{"atoms": "2 Al, bonded to 1 Cl of the added atoms", "rise_Å": -0.02, "Bader_charge_e": [2.51, 2.5], "change_of_Löwdin_charge_e": -0.06, "back_bonds_an_atom": {"before": 3.0, "kept": 3.0}, "kept_back_bonds": {"to": "N", "length_Å": [1.898, 1.867], "ICOHP_eV": [-5.41, -5.48], "ICOBI": [0.58, 0.594]}}, {"atoms": "2 lifted Al, bonded to 3 Cl of the added atoms", "rise_Å": 3.62, "Bader_charge_e": [2.51, 2.52], "change_of_Löwdin_charge_e": -0.18, "back_bonds_an_atom": {"before": 3.0, "kept": 0.0, "broken": 3.0}}, {"atoms": "4 N, bonded to 1 H of the added atoms", "rise_Å": -0.07, "Bader_charge_e": [-2.5, -2.09], "change_of_Löwdin_charge_e": 0.08, "back_bonds_an_atom": {"before": 4.0, "kept": 3.0, "broken": 1.0}, "kept_back_bonds": {"to": "Al", "length_Å": [1.886, 1.882], "ICOHP_eV": [-5.67, -5.53], "ICOBI": [0.613, 0.577]}}, {"atoms": "4 lifted N, bonded to 1 H of the added atoms", "rise_Å": 2.78, "Bader_charge_e": [-1.55, -1.28], "change_of_Löwdin_charge_e": 0.24}], "broken_back_bonds_in_the_cell": 6}, "levels_eV": {"about": "The edges are the highest filled and lowest empty levels on the mesh, from the vacuum over the top face. The whole slab's are often states of its untreated back, so the upper half's take only levels with a third or more of their weight above about the starting slab's middle, and can jump by 1 eV or more as a level crosses that share. They are a thin slab's, which may be surface states, and aren't the bulk's ionisation energy or electron affinity.", "edges": {"r²SCAN+rVV10": {"before": {"whole_slab": [-5.29, -1.14], "upper_half": [-5.29, -1.14]}, "after": {"whole_slab": [-6.43, -2.21], "upper_half": [-6.48, -1.71]}}, "HSE06": {"before": {"whole_slab": [-5.93, -1.02], "upper_half": [-5.93, -1.02]}, "after": {"whole_slab": [-7.11, -2.14], "upper_half": [-7.11, -1.58]}}}, "rise_of_the_vacuum_level_over_the_held_atoms'_potential": {"r²SCAN+rVV10": 1.14, "RPBE": 1.12, "rev-vdW-DF2": 1.1, "HSE06": 1.17}}, "other_structures": {"others_that_r²SCAN+rVV10_relaxed_to_within_0.01_to_0.2_eV_a_cell": 0, "some_with_other_sites_or_bonds (which needn't be the next lowest)": [{"r²SCAN+rVV10_energy_above_this_one_eV_a_cell": 0.41, "added_atoms": "8 H bonded to 1 N; 4 Cl bonded to 1 Al; 4 Cl held by hydrogen bonds alone. Broken bonds of the surface's own: 0."}, {"r²SCAN+rVV10_energy_above_this_one_eV_a_cell": 1.2, "added_atoms": "8 H bonded to 1 N; 4 Cl bonded to 1 Al; 4 Cl held by hydrogen bonds alone. Broken bonds of the surface's own: 3."}]}, "structure": {"about": "Relaxed in r²SCAN+rVV10, in Cartesian Å, and without its 84 deepest atoms.", "cell": [[10.556, 0.0, 0.0], [-4.685, 8.773, 0.0], [0.0, 0.0, 34.0]], "added": ["Cl 1.92 0.26 19.24", "Cl -0.43 4.65 19.24", "H 6.97 6.65 18.82", "H 9.31 2.27 18.81", "H -0.28 6.74 18.48", "H 2.06 2.36 18.47", "Cl -2.00 3.90 16.36", "Cl -4.35 8.28 16.36", "Cl 1.06 5.49 16.33", "Cl 3.40 1.11 16.33", "Cl 5.45 5.04 15.53", "Cl 7.79 0.65 15.53", "H -0.11 8.22 13.05", "H 2.23 3.83 13.05", "H 6.15 0.25 13.02", "H 3.81 4.63 13.02"], "others": ["H -0.34 8.37 18.74", "H 2.00 3.98 18.74", "H 0.02 1.27 18.48", "H -2.32 5.66 18.48", "N -3.00 6.30 18.06", "N -0.66 1.92 18.06", "N -0.42 7.65 18.02", "N 1.93 3.27 18.02", "H 6.97 5.76 17.44", "H 9.31 1.37 17.44", "H 0.36 7.77 17.38", "H 2.71 3.39 17.38", "Al -2.22 7.94 17.17", "Al 0.12 3.55 17.16", "H -2.11 6.01 15.66", "H 0.23 1.62 15.66", "H 1.59 2.42 15.51", "H -0.75 6.81 15.51", "N -1.77 6.95 15.45", "N 0.58 2.57 15.45", "H 1.53 0.46 14.42", "H -0.82 4.85 14.42", "H 6.96 3.38 14.40", "H 4.62 7.77 14.40", "H 4.43 1.61 14.36", "H 2.09 6.00 14.36", "Al -2.16 7.31 13.61", "Al 0.18 2.92 13.61", "Al 8.00 1.45 13.53", "Al 5.66 5.83 13.53", "N -0.67 4.58 13.44", "N 1.67 0.19 13.44", "N 7.14 3.10 13.43", "N 4.80 7.49 13.43", "N 4.44 1.62 13.34", "N 2.09 6.01 13.34", "N 7.32 6.05 12.69", "N 9.67 1.67 12.69", "Al 0.45 5.85 12.61", "Al 2.79 1.46 12.61", "Al -2.34 4.40 12.61", "Al 0.00 0.01 12.61", "Al 3.12 7.27 12.59", "Al 5.47 2.88 12.59", "N -0.59 7.44 12.59", "N 1.76 3.05 12.59", "N 7.04 0.22 12.51", "N 4.70 4.61 12.51", "Al -3.51 6.58 10.85", "Al -1.17 2.19 10.85", "N -4.41 8.26 10.83", "N -2.06 3.87 10.83", "Al 1.55 3.66 10.80", "Al -0.79 8.05 10.80", "N 3.01 0.94 10.80", "N 0.67 5.33 10.80", "N 5.76 2.41 10.78", "N 3.42 6.79 10.78", "Al 6.65 0.75 10.76", "Al 4.30 5.13 10.76"]}, "run_times": ["r²SCAN+rVV10 relaxation of the starting surface in our DFT code, with other functionals' single points (144 atoms): 499 s on 16 vCPUs (AMD EPYC).", "r²SCAN+rVV10 relaxations of a gas in our DFT code, with other functionals' single points, 3 runs (2 to 4 atoms): 56 to 291 s each on 8 vCPUs (AMD EPYC).", "relaxations with the treatment undone, on the learned potential PET-MAD-S (1.6): 67 s on 16 vCPUs (AMD EPYC).", "HSE06 single points in our DFT code, from r²SCAN+rVV10's states (144 atoms): 369 s on 32 vCPUs (Intel Xeon).", "basin hopping on the learned potentials PET-MAD-XS and PET-MAD-S (1.6), 4 runs (160 atoms): 6,925 to 10,228 s each on 16 vCPUs (AMD EPYC, Intel Xeon).", "r²SCAN+rVV10 relaxations of a coverage's candidates in our DFT code, with other functionals' single points, 2 runs (160 atoms): 556 to 4,196 s each on 16 vCPUs (Intel Xeon).", "relaxations with a learned potential, and not DFT, 4 runs (160 atoms): 2 to 3 s each on one shared H100.", "r²SCAN+rVV10 relaxations of the surfaces that products leave behind, in our DFT code, with other functionals' single points (156 atoms): 1,242 s on 16 vCPUs (Intel Xeon).", "HSE06 single points in our DFT code, from r²SCAN+rVV10's states (160 atoms): 63 s on one H100."]}